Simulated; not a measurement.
{"formula": "La5Zn2Ge", "space_group": "I4/mcm", "property": "a calculation that gave no result", "of": {"calculation": "magnetocrystalline anisotropy", "settings": {"functional": "r2SCAN", "self-consistent": false}}, "method": {"name": "magnetocrystalline anisotropy, for the crystal as relaxed in r²SCAN", "program": "dft"}, "caution": "The crystal's structure or ground state is in some doubt; see the notes after the results.", "structure": {"cell": {"a": 7.856, "c": 15.262}, "sites": [["La", "4c", 0, 0, 0], ["La", "16l", 0.1702, 0.6702, 0.1531], ["Zn", "8h", 0.3841, 0.8841, 0], ["Ge", "4a", 0, 0, 0.25]], "relaxed_in": "r²SCAN", "starting_structure": "a calculated one from the Alexandria database"}, "ground_state": {"method": "r²SCAN", "program": "dft", "energy_above_hull_meV_per_atom": 42, "magnetic_order": "ferrimagnetic", "kind_of_order_is_decided_in_this_method": false}, "notes_on_the_results": {"notes": ["The anisotropy is not settled, since the spins' response to spin–orbit coupling could not be solved.", "The remaining notes are on the crystal's structure and ground state.", "The magnetic order is undecided, since the lowest states are too close to rank with confidence. DFT often gives a metal weak moments that the real one lacks, so this one's may not be real."]}, "run_times": {"this_calculation": ["r²SCAN single point with force-theorem magnetic anisotropy, stopped by an error (16 atoms, 5×5×5 k-mesh, spin-polarised): 85 s on 16 vCPUs (AMD EPYC)."]}}